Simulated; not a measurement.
{"formula": "BiCu3O2(SeO3)2Cl", "space_group": "Pmmn", "property": "magnetic ground state among collinear orders", "method": {"name": "r²SCAN+U+rVV10 (U = 3 eV on Cu)", "program": "dft", "known_error": "It can choose the wrong order, or give one to a crystal that really has none, and on three antiferromagnets of divalent Cu in our tests, r²SCAN with a U made the strongest coupling 1.3 to 1.9 times the measured one. Its competing phases and elements may have used any of our builds. Put on one zero, their energies agreed within 0.13 meV per atom in nine of ten, but about one magnetic run in fifty ended in another state."}, "notes": ["The moments are spins alone, and a site's is that within a sphere whose radius is about 0.4 of its atom's shortest bond.", "A label such as Cu1 counts that element's sites, in the structure's order.", "The values with spin–orbit coupling rest on a further run, with no atom moved and the spins started along c. All the others leave it out.", "In our tests on ten oxides and oxychlorides of divalent Cu, the gap in r²SCAN with a U missed measured ones by 0.4 eV on average, and was from 1.0 too narrow to 0.4 too wide.", "Where Cu is beyond divalent, the gap and the moments can be false: r²SCAN with a U gave both to LaCuO₃, whose films are paramagnetic metals (Wang et al., arXiv:2504.07369, 2025)."], "caution": "Some of these results are doubtful; see the notes after them.", "values": {"magnetic_order": "ferromagnetic", "kind_of_order_is_decided_in_this_method": false, "net_moment_μB_per_formula_unit": 3.0, "magnetisation_T": 0.16, "site_moments_μB": {"Cu1": 0.7, "Cu2": 0.71, "O1": 0.21, "O2": 0.05, "O3": 0.05}, "with_spin_orbit": {"sizes_of_spin_moments_μB": {"Cu": 0.7, "O": {"from": 0.05, "to": 0.21}}, "net_spin_moment_μB_per_formula_unit": 2.99}, "without_it_on_the_same_k_points": {"sizes_of_spin_moments_μB": {"Cu": 0.71, "O": {"from": 0.05, "to": 0.21}}, "net_spin_moment_μB_per_formula_unit": 3.0}, "list_of_orders": [{"order": "spins opposed in none of the Cu2–Cu2 pairs at 3.15 Å, none of the Cu1–Cu2 pairs at 3.24 Å, all at 6.39 Å and all of the Cu1–Cu1 pairs at 7.13 Å", "energy_meV_per_magnetic_atom": 0.0}, {"order": "parallel spins", "energy_meV_per_magnetic_atom": 0}, {"order": "spins opposed in none of the Cu2–Cu2 pairs at 3.15 Å, half of the Cu1–Cu2 pairs at 3.24 Å, half at 6.39 Å and none of the Cu1–Cu1 pairs at 7.13 Å", "energy_meV_per_magnetic_atom": 2.2}, {"order": "spins opposed in all of the Cu2–Cu2 pairs at 3.15 Å, half of the Cu1–Cu2 pairs at 3.24 Å, half at 6.39 Å and none of the Cu1–Cu1 pairs at 7.13 Å", "energy_meV_per_magnetic_atom": 8.3}]}, "structure": {"origin_choice": 2, "cell": {"a": 6.304, "b": 9.631, "c": 7.202}, "sites": [["Bi", "2a", 0.25, 0.25, 0.2463], ["Cu", "2a", 0.25, 0.25, 0.7924], ["Cu", "4c", 0, 0, 0], ["Se", "4e", 0.25, 0.5565, 0.6051], ["Cl", "2b", 0.25, 0.75, 0.1412], ["O", "4e", 0.25, 0.1135, 0.9903], ["O", "4e", 0.25, 0.1181, 0.5857], ["O", "8g", 0.0393, 0.5825, 0.7512]], "relaxed_in": "r²SCAN+U+rVV10 (U = 3 eV on Cu)", "starting_structure": "a measured one from the Crystallography Open Database"}, "ground_state": {"method": "r²SCAN+U+rVV10", "program": "dft", "energy_above_hull_meV_per_atom": 0}, "notes_on_the_results": {"notes": ["By their coarse meshes of k-points, the list's energies can be several meV off.", "The magnetic order is undecided, since the lowest states are too close to rank with confidence. One of them has opposed spins and no net moment, and the values are for another.", "This is the lowest state found from 19 collinear starts. The list's distances and energies, per Cu, are from rougher runs with fewer k-points, on the structure relaxed from parallel spins. With the full k-points, and relaxed only where that promised a gain, the best other state lies within 0.1 meV per Cu of it. In the rougher runs, an opposed order at +2.2 meV per Cu has a gap in r²SCAN+U+rVV10 that is 0.18 eV wider than parallel spins'. The list leaves out further states, from +2.3 up.", "The electrons with a U may settle in several states, and this is the lowest that a search found in this cell."]}}